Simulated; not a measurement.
{"series": "The cleavage of B2 crystals on (2 1 1)", "what_changes": "the crystal", "about": "These values are gathered from the members' own records, and the series may have further members that aren't given here. A pair of members is compared in the methods that have both. The methods disagree on it if two put it in opposite orders, each by more than any stated margin, and it's otherwise too close to tell if one is within that margin. Signs are counted likewise. A percentage is null where the mean size is within the margin. Agreement between methods doesn't show that they're right.", "quantities": [{"quantity": "the lowest relaxed work of separation, in J/m²", "methods_and_checks": ["The work of separation is the energy to part the crystal at a cut, per unit area, and so is the sum of the two new faces' energies. The rigid one moves the two sides apart with no atom relaxed, and the traction is its slope with the opening. r²SCAN relaxed a member in VASP 6.6.1 (a patched build), and any other functional is a single point on its structures, strained to its own lattice but for HSE06 and r²SCAN+rVV10. The main method missed its check against published measurements, most of them taken from abstracts or at second hand: Griffith's toughness was off by 64% (1.3 MPa√m) at the median of 12 measured planes of metallic crystals, and too low in 9, as plastic flow adds to the real one, and the order was right in 60% of the pairs whose measurements differ by over 30%. The plane of lowest toughness was one that is seen to cleave most readily in 36 of 47 crystals."], "members": [{"member": "FeAl", "note": "r²SCAN gives the unstrained FeAl moments of up to 0.84 μB, which lower it by 41 meV an atom. It isn't a ferromagnet, so that was taken as the functional's error, and its own atoms were given no moments.", "r2SCAN": 5.26, "PBEsol": 5.35, "RPBE": 4.48, "r2SCAN+rVV10": 5.77}, {"member": "CoAl", "note": "So no moments are included. ", "r2SCAN": 5.72, "PBEsol": 5.62, "RPBE": 4.61, "r2SCAN+rVV10": 6.26}, {"member": "NiAl", "r2SCAN": 4.16, "PBEsol": 4.22, "RPBE": 3.36, "r2SCAN+rVV10": 4.66}, {"member": "CuBe", "r2SCAN": 4.33, "PBEsol": 4.5, "RPBE": 3.54, "r2SCAN+rVV10": 4.82}, {"member": "RuAl", "note": "From either of two starts, a single point for PBEsol's value kept under half the moments of the state that it repeats, so it may be another magnetic state's. From either of two starts, a single point for RPBE's value kept under half the moments of the state that it repeats, so it may be another magnetic state's. r²SCAN gave the host's atoms at the faces moments of up to 0.78 μB, though the crystal isn't a magnet. It tends to overstate metals' magnetism.", "r2SCAN": 5.49, "PBEsol": 5.72, "RPBE": 4.7, "r2SCAN+rVV10": 6.07}], "agreement": {"margin": 0.03, "all methods": {"on_each_member's_sign": {"agree": 5, "disagree": 0}, "on_each_pair's_order": {"agree": 9, "disagree": 1}}, "PBEsol against r2SCAN": {"on_each_member's_sign": {"agree": 5, "disagree": 0}, "on_each_pair's_order": {"agree": 9, "disagree": 1}, "mean_difference": 0.09, "mean_absolute_difference_as_percent_of_the_mean_size": 2.6, "mean_absolute_difference_in_changes_between_members_as_percent_of_their_mean_size": 18.0}, "RPBE against r2SCAN": {"on_each_member's_sign": {"agree": 5, "disagree": 0}, "on_each_pair's_order": {"agree": 9, "disagree": 1}, "mean_difference": -0.854, "mean_absolute_difference_as_percent_of_the_mean_size": 17.1, "mean_absolute_difference_in_changes_between_members_as_percent_of_their_mean_size": 15.7}, "r2SCAN+rVV10 against r2SCAN": {"on_each_member's_sign": {"agree": 5, "disagree": 0}, "on_each_pair's_order": {"agree": 10, "disagree": 0}, "mean_difference": 0.524, "mean_absolute_difference_as_percent_of_the_mean_size": 10.5, "mean_absolute_difference_in_changes_between_members_as_percent_of_their_mean_size": 5.1}}}, {"quantity": "the rigid work of separation, in J/m²", "methods_and_checks": ["The work of separation is the energy to part the crystal at a cut, per unit area, and so is the sum of the two new faces' energies. The rigid one moves the two sides apart with no atom relaxed, and the traction is its slope with the opening. r²SCAN relaxed a member in VASP 6.6.1 (a patched build), and any other functional is a single point on its structures, strained to its own lattice but for HSE06 and r²SCAN+rVV10. The main method missed its check against published measurements, most of them taken from abstracts or at second hand: Griffith's toughness was off by 64% (1.3 MPa√m) at the median of 12 measured planes of metallic crystals, and too low in 9, as plastic flow adds to the real one, and the order was right in 60% of the pairs whose measurements differ by over 30%. The plane of lowest toughness was one that is seen to cleave most readily in 36 of 47 crystals."], "members": [{"member": "FeAl", "note": "r²SCAN gives the unstrained FeAl moments of up to 0.84 μB, which lower it by 41 meV an atom. It isn't a ferromagnet, so that was taken as the functional's error, and its own atoms were given no moments.", "r2SCAN": 6.15, "PBEsol": 6.21, "RPBE": 5.14, "r2SCAN+rVV10": 6.68}, {"member": "CoAl", "note": "So no moments are included. ", "r2SCAN": 6.04, "PBEsol": 5.92, "RPBE": 4.86, "r2SCAN+rVV10": 6.57}, {"member": "NiAl", "r2SCAN": 4.64, "PBEsol": 4.68, "RPBE": 3.74, "r2SCAN+rVV10": 5.14}, {"member": "CuBe", "r2SCAN": 4.73, "PBEsol": 4.88, "RPBE": 3.9, "r2SCAN+rVV10": 5.22}, {"member": "RuAl", "note": "From either of two starts, a single point for PBEsol's value kept under half the moments of the state that it repeats, so it may be another magnetic state's. From either of two starts, a single point for RPBE's value kept under half the moments of the state that it repeats, so it may be another magnetic state's. r²SCAN gave the host's atoms at the faces moments of up to 0.78 μB, though the crystal isn't a magnet. It tends to overstate metals' magnetism.", "r2SCAN": 5.69, "PBEsol": 5.88, "RPBE": 4.83, "r2SCAN+rVV10": 6.27}], "agreement": {"margin": 0.03, "all methods": {"on_each_member's_sign": {"agree": 5, "disagree": 0}, "on_each_pair's_order": {"agree": 9, "disagree": 0, "too_close_to_tell": 1}}, "PBEsol against r2SCAN": {"on_each_member's_sign": {"agree": 5, "disagree": 0}, "on_each_pair's_order": {"agree": 10, "disagree": 0}, "mean_difference": 0.064, "mean_absolute_difference_as_percent_of_the_mean_size": 2.1, "mean_absolute_difference_in_changes_between_members_as_percent_of_their_mean_size": 16.9}, "RPBE against r2SCAN": {"on_each_member's_sign": {"agree": 5, "disagree": 0}, "on_each_pair's_order": {"agree": 9, "disagree": 0, "too_close_to_tell": 1}, "mean_difference": -0.956, "mean_absolute_difference_as_percent_of_the_mean_size": 17.5, "mean_absolute_difference_in_changes_between_members_as_percent_of_their_mean_size": 19.6}, "r2SCAN+rVV10 against r2SCAN": {"on_each_member's_sign": {"agree": 5, "disagree": 0}, "on_each_pair's_order": {"agree": 10, "disagree": 0}, "mean_difference": 0.526, "mean_absolute_difference_as_percent_of_the_mean_size": 9.7, "mean_absolute_difference_in_changes_between_members_as_percent_of_their_mean_size": 4.8}}}, {"quantity": "the peak of the rigid traction, in GPa", "methods_and_checks": ["The work of separation is the energy to part the crystal at a cut, per unit area, and so is the sum of the two new faces' energies. The rigid one moves the two sides apart with no atom relaxed, and the traction is its slope with the opening. r²SCAN relaxed a member in VASP 6.6.1 (a patched build), and any other functional is a single point on its structures, strained to its own lattice but for HSE06 and r²SCAN+rVV10. The main method missed its check against published measurements, most of them taken from abstracts or at second hand: Griffith's toughness was off by 64% (1.3 MPa√m) at the median of 12 measured planes of metallic crystals, and too low in 9, as plastic flow adds to the real one, and the order was right in 60% of the pairs whose measurements differ by over 30%. The plane of lowest toughness was one that is seen to cleave most readily in 36 of 47 crystals."], "members": [{"member": "FeAl", "note": "r²SCAN gives the unstrained FeAl moments of up to 0.84 μB, which lower it by 41 meV an atom. It isn't a ferromagnet, so that was taken as the functional's error, and its own atoms were given no moments.", "r2SCAN": 38.5, "PBEsol": 37.2, "RPBE": 32.0, "r2SCAN+rVV10": 39.6}, {"member": "CoAl", "note": "So no moments are included. ", "r2SCAN": 39.4, "PBEsol": 36.4, "RPBE": 31.4, "r2SCAN+rVV10": 40.6}, {"member": "NiAl", "r2SCAN": 28.9, "PBEsol": 27.6, "RPBE": 23.3, "r2SCAN+rVV10": 29.9}, {"member": "CuBe", "r2SCAN": 29.1, "PBEsol": 28.9, "RPBE": 24.4, "r2SCAN+rVV10": 30.0}, {"member": "RuAl", "note": "From either of two starts, a single point for PBEsol's value kept under half the moments of the state that it repeats, so it may be another magnetic state's. From either of two starts, a single point for RPBE's value kept under half the moments of the state that it repeats, so it may be another magnetic state's. r²SCAN gave the host's atoms at the faces moments of up to 0.78 μB, though the crystal isn't a magnet. It tends to overstate metals' magnetism.", "r2SCAN": 35.2, "PBEsol": 34.9, "RPBE": 29.9, "r2SCAN+rVV10": 36.5}], "agreement": {"margin": 0.3, "all methods": {"on_each_member's_sign": {"agree": 5, "disagree": 0}, "on_each_pair's_order": {"agree": 8, "disagree": 1, "too_close_to_tell": 1}}, "PBEsol against r2SCAN": {"on_each_member's_sign": {"agree": 5, "disagree": 0}, "on_each_pair's_order": {"agree": 8, "disagree": 1, "too_close_to_tell": 1}, "mean_difference": -1.22, "mean_absolute_difference_as_percent_of_the_mean_size": 3.6, "mean_absolute_difference_in_changes_between_members_as_percent_of_their_mean_size": 21.7}, "RPBE against r2SCAN": {"on_each_member's_sign": {"agree": 5, "disagree": 0}, "on_each_pair's_order": {"agree": 8, "disagree": 1, "too_close_to_tell": 1}, "mean_difference": -6.02, "mean_absolute_difference_as_percent_of_the_mean_size": 17.6, "mean_absolute_difference_in_changes_between_members_as_percent_of_their_mean_size": 25.7}, "r2SCAN+rVV10 against r2SCAN": {"on_each_member's_sign": {"agree": 5, "disagree": 0}, "on_each_pair's_order": {"agree": 9, "disagree": 0, "too_close_to_tell": 1}, "mean_difference": 1.1, "mean_absolute_difference_as_percent_of_the_mean_size": 3.2, "mean_absolute_difference_in_changes_between_members_as_percent_of_their_mean_size": 3.3}}}, {"quantity": "Griffith's toughness at its least, in MPa√m", "methods_and_checks": ["The work of separation is the energy to part the crystal at a cut, per unit area, and so is the sum of the two new faces' energies. The rigid one moves the two sides apart with no atom relaxed, and the traction is its slope with the opening. r²SCAN relaxed a member in VASP 6.6.1 (a patched build), and any other functional is a single point on its structures, strained to its own lattice but for HSE06 and r²SCAN+rVV10. The main method missed its check against published measurements, most of them taken from abstracts or at second hand: Griffith's toughness was off by 64% (1.3 MPa√m) at the median of 12 measured planes of metallic crystals, and too low in 9, as plastic flow adds to the real one, and the order was right in 60% of the pairs whose measurements differ by over 30%. The plane of lowest toughness was one that is seen to cleave most readily in 36 of 47 crystals."], "members": [{"member": "FeAl", "note": "r²SCAN gives the unstrained FeAl moments of up to 0.84 μB, which lower it by 41 meV an atom. It isn't a ferromagnet, so that was taken as the functional's error, and its own atoms were given no moments.", "r2SCAN": 1.28}, {"member": "CoAl", "note": "So no moments are included. ", "r2SCAN": 1.43}, {"member": "NiAl", "r2SCAN": 0.97}, {"member": "CuBe", "r2SCAN": 0.98}, {"member": "RuAl", "note": "From either of two starts, a single point for PBEsol's value kept under half the moments of the state that it repeats, so it may be another magnetic state's. From either of two starts, a single point for RPBE's value kept under half the moments of the state that it repeats, so it may be another magnetic state's. r²SCAN gave the host's atoms at the faces moments of up to 0.78 μB, though the crystal isn't a magnet. It tends to overstate metals' magnetism.", "r2SCAN": 1.32}]}]}